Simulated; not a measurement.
{"formula": "MnTa2NbS8", "space_group": "Pmm2", "property": "magnetic moments under pressure", "method": {"name": "r²SCAN+rVV10, from cells of slightly less and more volume with the shape and atoms relaxed, at 0 K", "program": "dft", "known_error": "In our tests of r²SCAN on three strongly magnetic metals, the net moment's fall with pressure was within 12% of the measured one in two of them, but three times too small in YFe₂, and in 29 crystals whose d ln m/d ln V was 1 or more, another meta-GGA found no magnetic order in half, and typically differed by a factor of two in the rest."}, "notes": ["Its molecules, chains or layers are only weakly bound to one another, so the modulus, and any slope per GPa, is rough.", "The values leave out spin–orbit coupling.", "The remaining notes are on the crystal's structure and ground state.", "Without a U, r²SCAN+rVV10 can turn an insulating sulfide or selenide with moments into a metal, as r²SCAN did GaV₄S₈ in our tests, though most such metals had no gap in HSE06 either.", "r²SCAN+rVV10 can give a metal moments that are too large, or that the real one lacks, and can choose the wrong order."], "caution": "The crystal's structure or ground state is in some doubt; see the notes after the results.", "values": {"log_moment_slope_with_log_volume": 0.76, "hydrostatic_bulk_modulus_GPa": 38.0}, "structure": {"cell": {"a": 3.304, "b": 12.213, "c": 5.684}, "sites": [["Mn", "1a", 0, 0, 0], ["Ta", "1c", 0.5, 0, 0.5139], ["Ta", "1d", 0.5, 0.5, 0.8258], ["Nb", "1b", 0, 0.5, 0.3408], ["S", "2g", 0, 0.123, 0.3305], ["S", "2g", 0, 0.3737, 0.9999], ["S", "2h", 0.5, 0.12, 0.8547], ["S", "2h", 0.5, 0.3701, 0.5001]], "relaxed_in": "r²SCAN+rVV10", "starting_structure": "a calculated one, made by putting other elements into a structure from the Materials Project or the Crystallography Open Database and relaxing it with the learned potential PET-OMat"}, "ground_state": {"method": "r²SCAN+rVV10", "program": "dft", "energy_above_hull_meV_per_atom": 69, "magnetic_order": "antiferromagnetic", "kind_of_order_is_decided_in_this_method": false}, "notes_on_the_results": {"notes": ["With 2% less and more volume (steps of 0.02 in ln V), and the shape and atoms relaxed, in the same magnetic order, the pressure changes by +0.85 and −0.67 GPa, which is a bulk modulus of 38.0 GPa. Each 1% of volume changes a by 0.12%, b by 0.75% and c by 0.13%.", "The integral of the spin density's size, which is 0.30 μB per atom, changes by −1.67% when squeezed and by +1.35% when stretched, so d ln m/d ln V is 0.76.", "The remaining notes are on the crystal's structure and ground state.", "The magnetic order is undecided, since the lowest states are too close to rank with confidence."]}, "run_times": {"this_property": ["r²SCAN+rVV10 relaxation in a fixed cell, 6 runs (24 atoms, 210 k-points, spin-polarised): from 2.5 min (1 step) to 14 min (5 steps) on 16 vCPUs (Intel Xeon), summing to 52 min."]}}